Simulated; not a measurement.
{"formula": "MgSiP2", "space_group": "I-42d", "property": "Raman spectrum", "method": {"name": "harmonic modes at Γ, from force constants, Born charges and Raman tensors by perturbation theory in r²SCAN, with Placzek's formula for a powder's areas at 532 nm and 300 K, off resonance", "program": "The DFT code, with our own scripts for the modes, their symmetries and their areas", "known_error": "In our tests on 40 insulators, half of 110 measured Raman lines were met within 1.4%, and nine in ten within 7%; the line of largest area was the one that is measured strongest in 8 of 10 crystals (whose spectra we took from memory), and no efficiency was set against a measured one."}, "notes": ["Strongest means of largest area. Widths aren't calculated, and a narrow line may stand taller.", "Stability away from Γ wasn't calculated.", "The remaining notes are on the crystal's structure and ground state.", "The gap in r²SCAN is typically 20 to 30% too narrow, by our tests."], "caution": "Some of these results are doubtful; see the notes after them.", "values": {"lines_allowed_by_symmetry": 13, "strongest_line_cm-1": 208, "strongest_line_percent_of_area": 56, "strongest_line_efficiency_1e-9_per_cm_per_sr": 460, "total_efficiency_1e-9_per_cm_per_sr": 830, "lines": [{"frequency_cm-1": 133, "symmetry": "E", "area_percent_of_strongest": 11, "kinetic_energy_and_motion": "P 55%, Mg 38%"}, {"frequency_cm-1": 170, "symmetry": "B2", "area_percent_of_strongest": 4, "kinetic_energy_and_motion": "Mg 46%, P 28%, Si 27%"}, {"frequency_cm-1": 178, "symmetry": "B1", "area_percent_of_strongest": 19, "kinetic_energy_and_motion": "Mg 66%, P 23%"}, {"frequency_cm-1": 208, "symmetry": "E", "area_percent_of_strongest": 100, "kinetic_energy_and_motion": "P 46%, Si 36%, Mg 18%"}, {"frequency_cm-1": 325, "symmetry": "A1", "area_percent_of_strongest": 4, "kinetic_energy_and_motion": "P 100%"}, {"frequency_cm-1": 336, "symmetry": "E", "area_percent_of_strongest": 4, "kinetic_energy_and_motion": "Mg 58%, P 41%"}, {"frequency_cm-1": 364, "symmetry": "B1", "area_percent_of_strongest": 21, "kinetic_energy_and_motion": "P 40%, Mg 34%, Si 26%"}, {"frequency_cm-1": 445, "symmetry": "B1", "area_percent_of_strongest": 7, "kinetic_energy_and_motion": "Si 63%, P 37%; stretches Si–P"}, {"frequency_cm-1": 471, "symmetry": "B2", "area_percent_of_strongest": 3, "kinetic_energy_and_motion": "P 56%, Si 44%; stretches Si–P"}, {"frequency_cm-1": 481, "symmetry": "E", "area_percent_of_strongest": 1, "kinetic_energy_and_motion": "Si 55%, P 44%; stretches Si–P"}], "other_lines_cm-1": [319, 334, 458], "optical_modes_by_where_symmetry_allows_them": {"Raman": "A1 + 3B1", "Raman and infrared": "3B2 + 6E", "neither Raman nor infrared": "2A2"}, "mean_electronic_permittivity": 7.72}, "measured": ["Measured: electronic permittivity 7.423 (single crystal, in the basal plane, ellipsometry).", "Measured: electronic permittivity 7.622 (single crystal, along c, ellipsometry)."], "structure": {"cell": {"a": 5.721, "c": 10.195}, "sites": [["Mg", "4a", 0, 0, 0], ["Si", "4b", 0, 0, 0.5], ["P", "8d", 0.2927, 0.25, 0.125]], "relaxed_in": "r²SCAN", "starting_structure": "a calculated one from the Open Quantum Materials Database"}, "ground_state": {"method": "r²SCAN", "program": "dft", "energy_above_hull_meV_per_atom": 0, "magnetic_order": "none"}, "notes_on_the_results": {"notes": ["Of the 13 lines, 10 are described in full. What is described has about 97% of the area, and takes in the 8 strongest.", "With a least direct gap of only 1.62 eV in r²SCAN, the Raman strengths are rough, and in our test a gap of 1.2 eV gave ZnO the wrong strongest line. They grow fast as a gap narrows, so any error in the gap shows in them, and a laser of 2.33 eV that is near the real gap, or above it, gives other strengths, by resonance.", "Polar modes are given at their transverse frequencies, with only the Raman area that is scattered near those. Their longitudinal and oblique waves scatter at other frequencies, up to 521 cm⁻¹, and are left out of the lines, the total and the shares."]}, "run_times": {"this_property": ["r²SCAN DFPT Γ-point phonons, permittivity and Born charges with their ground state (8 atoms, 5×5×5 k-mesh, 6×6×6 k-mesh for the field's response in a reduced basis): 1.7 min on 16 vCPUs (AMD EPYC).", "r²SCAN DFPT Raman tensors and χ⁽²⁾ with their ground state (8 atoms, 4×4×4 k-mesh, 6×6×6 k-mesh for the field's response in a reduced basis): 3.0 min on 16 vCPUs (AMD EPYC).", "Together these used 75 vCPU-minutes."]}}